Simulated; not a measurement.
{"step": "SiF* + H* → HF* + Si*", "face": "Ru(0001)", "about": "Part of a network of reactions for the thermal atomic layer deposition of Ru on itself. The slab was cut from the crystal at rev-vdW-DF2's lattice (a = 2.711, c = 4.276 Å), and is 6.4 Å thick, with its lowest 50% of atoms held. In rev-vdW-DF2's tests of this slab with Cl, CO and an adatom, a finer k-mesh than the energies' moved an energy of adsorption by up to 0.01 eV (0.5%), a wider cell (where the site was the same) by 0.01 eV (0.6%), and more held layers by 0.07 eV (3.3%), where the percentages are of those energies' mean size.", "method": "Plane-wave PAW DFT in our DFT code. rev-vdW-DF2 made the structures and vibrations, from starts that learned potentials proposed, and r²SCAN+rVV10, optB88-vdW and RPBE are single points on those structures. optB88-vdW is close kin to rev-vdW-DF2, so their agreement shows little, and RPBE has no dispersion, so it binds large fragments too weakly. A star marks what is adsorbed. Each fragment is alone in its cell on a clean face, where a film that grows is crowded and rough. Energies are electronic, with no zero-point energy unless they say so. The slab is Ru64, with its lowest 32 atoms held, in a cell of 1.02 nm² by 22.5 Å, with a dipole correction. Its k-mesh is 2×2 shifted for structures and 3×3 shifted for energies, which are extrapolated from a Gaussian smearing of 0.2 eV. Each energy had a search for lower electronic states. rev-vdW-DF2's also tested for a magnet, and the other methods have spin only where it found one. Wavenumbers are with the slab held still, so by the reduced mass the stretch of a bond to one of its atoms is too low, by up to about half where that atom is much the lighter. Reactants and products are each at their lowest found, and apart, from runs that aren't among those timed here. Atoms count as bonded within 1.22 times the sum of their covalent radii plus 0.1 Å, and hollows of different stacking aren't told apart.", "search": "The learned potential PET-MAD began 18 scans and 40 guesses with the bonds half made, and refined the lowest, which it also tried at 24 other places. Another learned potential climbed from 32 copies of the lowest tops. DFT tried 2 of the lowest paths, and a lower one may exist. Moves between sites and conformers are taken to be faster than the step. One calculator jumped between all these structures, which is the likely cause of any warning on its trajectory's energy.", "known_errors": ["Against 15 barriers of small molecules on Ru, Rh, Ir and NiAl, derived from measurements (three are those of functionals that match molecular beams, one of them RPBE), the mean absolute error was 0.41 eV (46% of the mean size) in rev-vdW-DF2, 0.50 (55%) in r²SCAN+rVV10, 0.35 (39%) in optB88-vdW and 0.16 (18%) in RPBE. On average rev-vdW-DF2 put the 7 from the gas 0.56 eV (77%) too low, the 5 splittings on the surface 0.29 eV (31%) too low and the 3 recombinations 0.28 eV (22%) too high. In rev-vdW-DF2, 29 differences between them of over 0.2 eV (0.87 on average) were 58% off, and 86% had the right sign. So rev-vdW-DF2 missed our pass mark (0.2 eV and 25%, with differences under 50% off and 85% right in sign). RPBE met it. Trends between faces are barely tested. No measured case had a halogen, a precursor or a large ligand, or was on Mo or a silicide.", "A random 162 steps were searched again on PET-MAD alone, about three times as hard and from another seed. In rev-vdW-DF2 its top was over 0.1 eV lower (about 14% of a typical barrier) in 24, and that much higher in 11. Only 10 of the lower ones were converged saddles that lead to the products, and those were at most 0.5 eV lower.", "As a test of the program alone, VASP made r²SCAN+rVV10 single points on the same structures for 1099 steps of smaller fragments without spin. Its barriers differed from our DFT code's by a mean 0.004 eV (0.6% of their mean size), and by at most 0.03."], "outcome": "The top is a saddle that was converged on DFT's forces, with a negative curvature along its mode. DFT relaxations from its two sides gave the structures before and after it. Those could stop at 0.05 eV/Å, so either may be a shelf and no true minimum.", "top_above_the_reactants_eV": {"rev-vdW-DF2": 2.38, "r²SCAN+rVV10": 2.61, "optB88-vdW": 2.41, "RPBE": 2.39, "range": "0.23 eV, 9% of their mean size (0.23 eV without RPBE)"}, "reaction_energy_eV": {"rev-vdW-DF2": 2.05, "r²SCAN+rVV10": 2.19, "optB88-vdW": 2.02, "RPBE": 2.03, "range": "0.17 eV, 8% of their mean size (0.17 eV without RPBE)", "signs": "agree"}, "rates": {"about": "By transition-state theory, at kT/h over the highest in free energy of the top and the two sides, with no tunnelling, diffusion or count of equivalent paths. Where two fragments meet, a constant is per site, and is to be multiplied by both coverages. The adsorbate's atoms vibrate harmonically on a rigid slab, with imaginary modes and those under 50 cm⁻¹ raised to that, which understates the entropy of what is loosely bound.", "°C": [200, 300, 400], "forward": {"rev-vdW-DF2_zero_point_change_to_the_top_eV": -0.07, "rev-vdW-DF2_prefactor_over_the_top_at_300_°C_per_s": "1.8e+13", "log10_rate_constant_per_s": {"rev-vdW-DF2": [-11.4, -7.1, -4.0], "r²SCAN+rVV10": [-13.9, -9.1, -5.7], "optB88-vdW": [-11.8, -7.3, -4.2], "RPBE": [-11.6, -7.2, -4.1], "range": [2.5, 2.0, 1.7], "range_without_RPBE": [2.5, 2.0, 1.7]}}, "backward": {"rev-vdW-DF2_zero_point_change_to_the_top_eV": -0.11, "rev-vdW-DF2_prefactor_over_the_top_at_300_°C_per_s": "8.8e+11", "log10_rate_constant_per_s": {"rev-vdW-DF2": [9.6, 10.0, 10.2], "r²SCAN+rVV10": [8.7, 9.2, 9.6], "optB88-vdW": [9.0, 9.5, 9.8], "RPBE": [9.3, 9.8, 10.1], "range": [0.9, 0.8, 0.6], "range_without_RPBE": [0.9, 0.8, 0.6]}}}, "in_rev-vdW-DF2": {"apart": {"SiF*": "Si to 3 Ru", "H*": "H to 3 Ru", "HF*": "no bond to the slab", "Si*": "Si to 3 Ru"}, "along_the_path": {"before": {"eV_against_the_top_on_the_structures_mesh": -2.38, "parting_F1–Si2_Å": 1.6, "forming_F1–H3_Å": 3.83, "bonded": "Si to 3 Ru; H to 3 Ru"}, "top": {"eV_against_the_top_on_the_structures_mesh": 0.0, "parting_F1–Si2_Å": 1.99, "forming_F1–H3_Å": 1.12, "bonded": "Si to 3 Ru"}, "after": {"eV_against_the_top_on_the_structures_mesh": -0.4, "parting_F1–Si2_Å": 3.87, "forming_F1–H3_Å": 0.96, "bonded": "Si to 3 Ru"}}, "at_the_top": {"bonds_to_the_slab_Å": {"Si2–Ru(s)": [2.34, 2.34, 2.37]}, "own_bonds_Å": {"F1–Si2": 1.99, "F1–H3": 1.12}, "bader_charge_e": 0.52, "bader_charges_e": {"F1": -0.75, "Si2": 0.83, "H3": 0.44}, "work_function_eV": {"clean": 5.3, "with_it": 5.26}, "d_band_centre_of_the_bonded_atoms_when_clean_eV": -1.46, "largest_move_of_a_slab_atom_Å": 0.12, "wavenumbers_cm-1": "816i 45 126 201 230 300 527 554 1267", "structure_Å": "F1 0.00 0.00 3.05; Si2 -1.27 0.73 1.70; H3 0.52 -0.30 2.10; Ru(s) -1.25 2.40 0.06; Ru(s) 0.19 -0.11 0.02; Ru(s) -2.70 -0.12 0.06"}}, "run_times": ["a search for a fragment's poses with the learned potential PET-MAD (66 atoms): 111 s on 16 vCPUs (Intel Xeon).", "a search for a step's saddles with the learned potential PET-MAD (67 atoms): 1,134 s on 16 vCPUs (AMD EPYC).", "rev-vdW-DF2 search for a saddle and its ends in our DFT code, with the learned potential PET-MAD choosing the steps (67 atoms): 512 s on 16 vCPUs (AMD EPYC).", "rev-vdW-DF2 relaxation of a slab in our DFT code (64 atoms): 29 s on 16 vCPUs (AMD EPYC).", "rev-vdW-DF2 single point on a slab in our DFT code, with a search for lower electronic states, 3 runs (64 to 67 atoms): 16 to 454 s each on 16 vCPUs (AMD EPYC, Intel Xeon).", "r²SCAN+rVV10 single point on a slab in our DFT code, with a search for lower electronic states, 2 runs (64 to 67 atoms): 130 to 417 s each on 16 vCPUs (AMD EPYC, Intel Xeon).", "optB88-vdW single point on a slab in our DFT code, with a search for lower electronic states, 2 runs (64 to 67 atoms): 32 to 47 s each on 16 vCPUs (AMD EPYC).", "RPBE single point on a slab in our DFT code, with a search for lower electronic states, 2 runs (64 to 67 atoms): 24 to 39 s each on 16 vCPUs (AMD EPYC, Intel Xeon).", "searches for saddles and their ends with a learned potential, and not DFT (67 atoms): 6 s on one shared H100.", "rev-vdW-DF2 force constants of an adsorbate by finite differences in our DFT code (67 atoms): 526 s on 16 vCPUs (Intel Xeon)."]}